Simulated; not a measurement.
{"formula": "YScCu2Sn2", "space_group": "P3m1", "property": "Bader charges", "method": {"name": "r²SCAN, with Bader's analysis of the density", "program": "our DFT code", "known_error": "In our tests on over 100 crystals, our DFT code's and VASP's mean charges of an element differed by 0.01 e in the median, and by about 0.3 e at most, in perchlorates, where our DFT code's match a calculation with all the electrons."}, "notes": ["A Bader charge is not an oxidation state: in a salt it's usually smaller, and in an alloy it also counts how the atoms share the space.", "Our own script averages the atoms' charges, and gives any maximum of the density on a bond between two like atoms of a non-metal or metalloid to those atoms.", "Electrons between the atoms, as in an electride, count as an atom's unless the density has a maximum there.", "The values leave out spin–orbit coupling."], "values": {"mean_charges_e": {"Y": 1.62, "Sc": 1.53, "Cu": -0.66, "Sn": -0.92}, "mean_basin_volumes_Å3": {"Y": 16.0, "Sc": 12.2, "Cu": 18.3, "Sn": 28.5}}, "structure": {"cell": {"a": 4.441, "c": 7.124}, "sites": [["Y", "1a", 0, 0, 0], ["Sc", "1a", 0, 0, 0.4989], ["Cu", "1b", "1/3", "2/3", 0.3374], ["Cu", "1c", "2/3", "1/3", 0.8149], ["Sn", "1b", "1/3", "2/3", 0.7194], ["Sn", "1c", "2/3", "1/3", 0.2417]], "relaxed_in": "r²SCAN", "starting_structure": "a calculated one from the Open Quantum Materials Database"}, "ground_state": {"method": "r²SCAN", "program": "our DFT code", "energy_above_hull_meV_per_atom": 18, "magnetic_order": "none"}, "run_times": {"this_property": ["Our DFT code, r²SCAN single point with Bader charges (6 atoms, 847 k-points): 24 s on 4 vCPUs (AMD EPYC)."]}}